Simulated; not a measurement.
{"subject": "Segregation of Cl in place of Mo to the coincidence interface of tetragonal MoSi2(110) with two sheets of graphene", "series": ["Guests in place of Mo at the coincidence interface of tetragonal MoSi2(110) with two sheets of graphene, in which the guest changes", "Cl in place of Mo at the interfaces of MoSi2 (C11b), in which the other material or the faces that meet changes"], "method": "Plane-wave PAW r²SCAN+rVV10 in our DFT code, at a cutoff of 450 eV, with no spin–orbit coupling, zero-point energy or entropy. The periodic cell has 124 sites and one guest for every 0.71 nm² of the interface, 9.0 Å from its images. Its size is fixed, and its second interface, whose atoms are held, is 14.6 Å away across the MoSi2. The learned potential PET-MAD proposed forms at the interface from 65 starts. r²SCAN+rVV10 relaxed 13 of those forms, mostly the likeliest to be lowest. The perfect crystal, in a cell of 81 sites, was searched likewise. Throughout, the perfect crystal included, the guest replaces one Mo atom. It may prefer another sort of site, which isn't compared here. A guest beside a vacancy wasn't tried, and a large one may lie lower there. Nor was it tried on the sites of the C or inside that, where it may lie lower. Relaxations ran to 0.015 eV/Å, looser than the program's default, on 6 k-points with a Gaussian smearing of 0.25 eV. Each energy is a single point on 36 k-points, at a smearing of 0.15 eV, with a search for lower electronic states, extrapolated to no smearing. In those the program solves a few k-points and interpolates to the rest, which isn't its default, and the search's trials take a coarser mesh. The other cells' meshes are about as dense. The other methods are such single points on r²SCAN+rVV10's lowest structures, scaled to their own volume of MoSi2: rev-vdW-DF2 (390 eV, lengths × 1.0065) and RPBE+D4 (390 eV, lengths × 0.9919). Neighbours are an element's atoms up to 1.25 times as far as its nearest. A segregation energy is a form's energy less that of the guest's lowest form in the perfect crystal, so a negative one means that the interface binds it. The perfect crystal's lowest form was also relaxed in r²SCAN in a cell of 432 sites. That changes its lowest energy by -0.06 eV in r²SCAN, -0.05 eV in RPBE and -0.05 eV in rev-vdW-DF2, and the segregation energies count from there. r²SCAN+rVV10 takes r²SCAN's change. RPBE+D4 takes RPBE's change. Whether the guest would dissolve or precipitate isn't tested.", "known_errors": "In our tests on 6 cases at interfaces, twice the area moved the lowest segregation energy by 0.04 eV on average (8% of the mean size, and at most 0.11 eV), and the change in the work of separation by 0.07 eV on average (8% of the mean size, and at most 0.18 eV). Harder searches on other potentials found a form over 0.05 eV lower, in the bulk or at the interface, in none of 20 random cases, and on the faces in 4 of 20. None of those tests had a compound wire or SiO2. In MoSi2 and WSi2 a defect's energy can converge slowly with the cell's size. So a weak binding's sign may differ at a lower coverage. ", "lab_check": "Too few measurements could be compared to pass or fail our segregation energies at interfaces. Against the only one, a loosely measured enthalpy at Al's interface with Al₂O₃, r²SCAN bound the guest too weakly, by 57% of the measured size.", "clean_interface": {"method": "r²SCAN+rVV10", "surface_cells_of_wire_and_partner": [4, 13], "angle_between_their_shortest_lattice_vectors_deg": 13.9, "wire_strain_percent": 0, "partner_principal_strains_percent": [2.1, 1.8], "wire_thickness_A": 14.6, "partner_thickness_A": 6.7, "wire_atoms_in_a_full_layer": 12, "wire_atoms_added_at_the_interface": 0, "wires_outer_layers": [{"atoms": 12, "spacing_from_the_partners_first_layer_A": 3.38}], "pairs_across_the_interface": {"Mo-C": {"shortest_A": 3.4}, "Si-C": {"shortest_A": 3.37}}, "work_of_separation_J_m2": 0.48, "work_of_parting_one_layer_within_the_wire_J_m2": 4.67, "found_by": "learned potentials' searches over translations and the number of the wire's formula units, with the lowest forms relaxed in r²SCAN+rVV10. The orientation and termination were chosen, and the interface was kept sharp."}, "in_the_perfect_crystal": [{"form": "in place of Mo", "r²SCAN+rVV10": {"site_without_the_guest": {"neighbours": "10 Si at a mean 2.60 Å and 4 Mo at a mean 3.20 Å", "Voronoi_volume_A3": 13.2}, "guest_off_that_site_A": 0.89, "guest_to_neighbours_A": {"Si": [2.08, 2.46, 2.46, 2.46, 2.46]}, "guest_Voronoi_volume_A3": 14.2, "largest_move_of_the_host_A": 0.35, "guest_Bader_charge_e": -1.06}}], "at_the_interface": [{"form": "in place of Mo, 0.8 Å from the plane", "such_places_per_nm2": 1.42, "r²SCAN+rVV10": {"site_without_the_guest": {"neighbours": "8 Si at a mean 2.58 Å, 2 Mo at a mean 3.16 Å and 8 C at a mean 3.90 Å", "Voronoi_volume_A3": 15.8}, "guest_off_that_site_A": 1.28, "guest_to_neighbours_A": {"Si": [2.27, 2.29], "C": [2.93, 2.99, 3.01, 3.14, 3.17, 3.22]}, "guest_Voronoi_volume_A3": 19.1, "largest_move_of_the_host_A": 0.38, "guest_Bader_charge_e": -0.85, "segregation_energy_eV": -5.45}}, {"form": "in place of Mo, 0.8 Å from the plane", "such_places_per_nm2": 1.42, "r²SCAN+rVV10": {"site_without_the_guest": {"neighbours": "8 Si at a mean 2.59 Å, 2 Mo at a mean 3.16 Å and 8 C at a mean 3.87 Å", "Voronoi_volume_A3": 15.9}, "guest_off_that_site_A": 1.26, "guest_to_neighbours_A": {"Si": [2.27, 2.32], "C": [3.03, 3.05, 3.05, 3.08, 3.09, 3.1]}, "guest_Voronoi_volume_A3": 19.0, "largest_move_of_the_host_A": 0.36, "guest_Bader_charge_e": -0.84, "segregation_energy_eV": -5.44}}, {"form": "in place of Mo, 0.8 Å from the plane (the roomiest site)", "such_places_per_nm2": 1.42, "r²SCAN+rVV10": {"site_without_the_guest": {"neighbours": "8 Si at a mean 2.58 Å and 2 Mo at a mean 3.16 Å", "Voronoi_volume_A3": 15.9}, "guest_off_that_site_A": 1.24, "guest_to_neighbours_A": {"Si": [2.28, 2.32], "C": [2.88, 2.96, 3.06, 3.21, 3.31, 3.38, 3.52]}, "guest_Voronoi_volume_A3": 19.2, "largest_move_of_the_host_A": 0.37, "guest_Bader_charge_e": -0.83, "segregation_energy_eV": -5.43}}, {"form": "in place of Mo, 0.8 Å from the plane", "such_places_per_nm2": 1.42, "r²SCAN+rVV10": {"site_without_the_guest": {"neighbours": "8 Si at a mean 2.58 Å, 2 Mo at a mean 3.16 Å and 8 C at a mean 3.87 Å", "Voronoi_volume_A3": 15.9}, "guest_off_that_site_A": 1.26, "guest_to_neighbours_A": {"Si": [2.29, 2.29], "C": [2.91, 2.96, 3.06, 3.14, 3.25, 3.29, 3.63]}, "guest_Voronoi_volume_A3": 19.2, "largest_move_of_the_host_A": 0.37, "guest_Bader_charge_e": -0.84, "segregation_energy_eV": -5.43}}], "lowest_form": {"segregation_energy_eV": {"r²SCAN+rVV10": -5.45, "rev-vdW-DF2": -5.04, "RPBE+D4": -5.08}, "agreement": "The methods agree on the sign. In r²SCAN+rVV10, rev-vdW-DF2 and RPBE+D4 the interface binds the guest. They span 0.41 eV, or 8% of the largest.", "second_code": "On the same structures and the relaxations' k-points, VASP's r²SCAN+rVV10 differs from our DFT code's by -0.007 eV, or 0.1% of the value."}, "cohesion": {"method": "The cell is parted between its two materials by 13 Å of vacuum, with a dipole correction, and relaxed. The change in the work of separation is the guest's energy on the faces less that in its lowest form at the interface (Rice and Wang's measure), so a positive one strengthens it and a negative one embrittles it. This is ideal brittle parting, with no plasticity, and it matters only as far as the guest gathers there. r²SCAN+rVV10 relaxed 3 of the potential's forms on the faces. The two materials stay joined at the cell's second interface.", "lab_check": "This sort missed its lab check, of the sign of a guest's effect on adhesion. With the guest in the lowest form that counted on either face, r²SCAN (in some cases r²SCAN+rVV10) had the right sign in 12 of 13 cases where it lowers a measured adhesion, and in 6 of 11 where it raises one (3 of 11 before we found values on oxides' faces unsound, and stopped counting them). With the guest kept on the wire's face those were 9 of 13 and 9 of 11. Most of the measurements are loose, and a bare face can be far more reactive than a real one.", "with_the_guest_on_the_face_of_the_wire": {"form": "1.8 Å beyond the outermost plane of the face of MoSi2, with one Mo site left empty 3.3 Å away", "r²SCAN+rVV10": {"site_without_the_guest": {"neighbours": "8 Si at a mean 2.58 Å and 2 Mo at a mean 3.15 Å"}, "guest_off_that_site_A": 3.28, "guest_to_neighbours_A": {"Si": [2.42, 2.43], "Mo": [2.76]}, "largest_move_of_the_host_A": 0.25, "guest_Bader_charge_e": -0.68, "change_in_work_function_eV": 0.22, "segregation_energy_eV": -6.85}, "change_in_work_of_separation_eV_per_guest": {"r²SCAN+rVV10": -1.39, "rev-vdW-DF2": -1.2, "RPBE+D4": -1.56}, "at_this_coverage": {"r²SCAN+rVV10": {"J_m2": -0.32, "percent_of_the_clean_work": -65.8}}, "agreement": "The methods agree on the sign. In r²SCAN+rVV10, rev-vdW-DF2 and RPBE+D4 it lowers the work of this parting, which may not be the easiest. They span 0.36 eV, or 23% of the largest."}, "with_the_guest_on_the_face_of_the_other_material": "No form there counted, so there's no value, though that parting may be the easier one."}, "structure": {"about": "The lowest form at the interface, relaxed in r²SCAN+rVV10, in Å, from the guest outwards. The interface is normal to z.", "cell": [[9.019, 0.0, 0.0], [4.488, 7.823, 0.0], [0.143, -0.216, 21.327]], "atoms": "Cl 0.00 0.00 0.00; Si -1.70 -1.36 -0.66; Si -1.50 1.44 -0.96; C 1.06 -0.26 2.72; C 0.02 -1.26 2.71; C 0.71 1.14 2.70; Si 1.07 -2.68 -0.88; Si 0.96 2.70 -0.97; C -1.37 -0.86 2.69; C -0.68 1.55 2.68; C -1.72 0.54 2.67; Si -0.19 -0.55 -3.21; Si 3.08 -1.34 -0.87; Si 3.12 1.46 -0.86; Si 1.94 0.70 -3.02; C 2.45 -0.66 2.67; C 0.38 -2.66 2.66; Mo -0.24 2.03 -3.19; Mo -3.69 0.07 -0.97; C 1.75 2.15 2.65; C -2.40 -1.86 2.66; Si -2.51 0.70 -3.13; C -1.03 2.95 2.64; Mo -1.29 -3.76 -0.98; C -3.10 0.95 2.62; Mo 2.03 -1.89 -3.14; Mo -1.31 3.88 -1.01; C 2.80 -2.06 2.66; C 3.49 0.34 2.64; Mo -2.46 -1.85 -3.13; C 1.76 -3.07 2.66; Si -0.22 -3.15 -3.12; C 3.14 1.75 2.64; C -0.66 -3.67 2.63; Si -3.68 -2.57 -0.89; C 1.40 3.55 2.64; C -2.05 -3.27 2.64; C -3.79 -1.46 2.64; C -4.14 -0.06 2.62; C -2.42 3.35 2.63; Si 2.04 3.36 -3.14; Si -2.49 3.32 -3.12; Mo 0.89 0.07 -5.42; Mo 4.24 2.03 -3.13; C 4.17 2.75 2.63; Si -1.37 -1.23 -5.39; Si -4.75 -0.57 -3.12; Si -1.36 1.38 -5.40; C -0.40 0.18 5.84; C 0.98 -0.22 5.83; Si 5.33 2.65 -0.83; Si 0.91 -2.53 -5.40; C -4.83 -2.47 2.64; C -1.44 -0.82 5.83; Si 0.88 2.68 -5.39; C -0.75 1.59 5.86; C 1.33 -1.62 5.85; C 2.02 0.79 5.84; C -1.09 -2.22 5.84; Si 3.14 -1.22 -5.39; Si 3.14 1.38 -5.36; C 0.30 -2.63 5.84; C 0.28 2.59 5.87; C 1.67 2.19 5.85; C -4.48 -3.87 2.64; C -2.83 -0.41 5.83; Mo -3.62 0.08 -5.39; Si -4.74 -3.20 -3.14; C -2.14 1.99 5.85; C 5.56 2.35 2.62; C -3.18 0.99 5.85; Mo -1.35 -3.83 -5.39; C 2.72 -2.02 5.87; C 3.41 0.39 5.85; Si -3.60 -2.52 -5.38; C -2.13 -3.23 5.84; C 3.76 -1.02 5.85; C -3.87 -1.42 5.84; C 2.71 3.19 5.85; C -3.52 -2.82 5.85; C 4.45 1.39 5.87; Si -0.22 -0.57 -7.63; C 4.10 2.79 5.86; Mo -0.24 2.04 -7.64; Si 2.01 0.73 -7.64; Si 5.38 2.68 -5.38; Si -2.50 0.73 -7.64; Mo 2.03 -1.88 -7.64; Mo -2.49 -1.88 -7.64; Si -0.23 -3.19 -7.64; C -4.56 -3.82 5.85; Si 2.02 3.34 -7.64; C 5.14 3.80 5.84; Si -2.50 3.34 -7.64; Mo -5.87 -3.83 -5.38; Mo 4.27 2.03 -7.63; Si -4.74 -0.57 -7.64; C -5.94 -3.43 5.85; Si -0.06 -0.77 9.22; C 6.52 3.39 5.84; Mo -0.11 1.82 9.26; Si 2.13 0.50 9.20; Si -2.38 0.50 9.22; Si -4.74 -3.18 -7.63; Mo 2.17 -2.09 9.26; Mo -2.33 -2.10 9.27; Si -0.10 -3.42 9.21; Mo 0.89 0.08 -9.87; Si 2.19 3.13 9.21; Si -2.33 3.14 9.20; Si -1.37 -1.24 -9.91; Si -1.35 1.39 -9.91; Si 0.92 -2.52 -9.91; Si 0.87 2.68 -9.91; Si -4.57 -0.77 9.21; Mo 4.42 1.81 9.26; Si 3.14 -1.23 -9.91; Si 3.16 1.39 -9.91; Mo -3.62 0.08 -9.87; Mo -1.37 3.99 -9.87; Si -3.59 -2.52 -9.91; Si -4.62 -3.41 9.21; Mo 3.14 3.99 -9.87; Si 5.38 2.68 -9.91"}, "run_times": ["r²SCAN+rVV10 stresses of the perfect crystal, for its lattice, in our DFT code (3 atoms): 45 s on 16 vCPUs (AMD EPYC).", "relaxations with the learned potential PET-MAD, which propose the guest's sites, 3 runs (81 to 124 atoms): 105 to 504 s each on 16 vCPUs (AMD EPYC).", "r²SCAN+rVV10 relaxation in our DFT code, 23 runs (81 to 124 atoms): 80 to 1,642 s each on 8 vCPUs (AMD EPYC, Intel Xeon).", "r²SCAN+rVV10 single point, with a search for lower electronic states, in our DFT code, 7 runs (81 to 124 atoms): 302 to 1,460 s each on 8 vCPUs (AMD EPYC, Intel Xeon).", "rev-vdW-DF2 stresses of the perfect crystal, for its lattice, in our DFT code (3 atoms): 36 s on 16 vCPUs (Intel Xeon).", "rev-vdW-DF2 single point, with a search for lower electronic states, in our DFT code, 7 runs (81 to 124 atoms): 119 to 529 s each on 8 vCPUs (AMD EPYC, Intel Xeon).", "RPBE+D4 stresses of the perfect crystal, for its lattice, in our DFT code (3 atoms): 41 s on 16 vCPUs (AMD EPYC).", "RPBE+D4 single point, with a search for lower electronic states, in our DFT code, 5 runs (81 to 124 atoms): 141 to 525 s each on 8 vCPUs (AMD EPYC, AMD EPYC 9755, Intel Xeon).", "r²SCAN+rVV10 single point, with a search for lower electronic states, in our DFT code (124 atoms): 36 s on one H200.", "r²SCAN+rVV10 single point, with a search for lower electronic states, in our DFT code, 2 runs (124 atoms): 77 to 87 s each on one H100.", "rev-vdW-DF2 single point, with a search for lower electronic states, in our DFT code, 4 runs (124 to 432 atoms): 23 to 37 s each on one H100.", "RPBE+D4 single point, with a search for lower electronic states, in our DFT code, 2 runs (124 atoms): 22 to 30 s each on one H100.", "r²SCAN relaxation in our DFT code (81 atoms): 327 s on 8 vCPUs (Intel Xeon).", "r²SCAN single point, with a search for lower electronic states, in our DFT code, 2 runs (81 atoms): 213 to 231 s each on 8 vCPUs (AMD EPYC).", "PBEsol stresses of the perfect crystal, for its lattice, in our DFT code (3 atoms): 20 s on 16 vCPUs (AMD EPYC).", "PBEsol single point, with a search for lower electronic states, in our DFT code, 2 runs (81 atoms): 126 to 141 s each on 8 vCPUs (AMD EPYC).", "RPBE stresses of the perfect crystal, for its lattice, in our DFT code (3 atoms): 19 s on 16 vCPUs (AMD EPYC).", "RPBE single point, with a search for lower electronic states, in our DFT code, 2 runs (81 atoms): 143 to 194 s each on 8 vCPUs (AMD EPYC).", "r²SCAN relaxation in our DFT code (432 atoms): 18 s on one H100.", "r²SCAN single point, with a search for lower electronic states, in our DFT code, 2 runs (432 atoms): 69 to 89 s each on one H100.", "PBEsol single point, with a search for lower electronic states, in our DFT code, 2 runs (432 atoms): 23 to 34 s each on one H100.", "RPBE single point, with a search for lower electronic states, in our DFT code, 2 runs (432 atoms): 29 to 35 s each on one H100."]}